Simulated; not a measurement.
{"formula": "Ba2InTiO6", "space_group": "Fm-3m", "property": "magnetic ordering temperature, exchange couplings and magnons", "method": {"name": "r²SCAN linear response, with a classical Monte Carlo", "program": "The DFT code and UppASD 6.0.2"}, "notes": ["These values belong to the calculated collinear order, which may well not be the real one, and another order would have others.", "The spins are turned slightly, with all the electrons free to relax, and the energy is mapped on E = −Σ J e·e over pairs of unit vectors, so a positive J favours parallel spins.", "The Curie–Weiss temperature is much rougher than an ordering temperature, and can have the wrong sign where couplings compete.", "A coupling's neighbours are the number of such pairs that an atom of its first site has, on average.", "The remaining notes are on the crystal's structure and ground state.", "r²SCAN can give a metal moments that are too large, or that the real one lacks, and can choose the wrong order."], "caution": "Some of these results are doubtful; see the notes after them.", "structure": {"cell": {"a": 8.236}, "sites": [["Ba", "8c", 0.25, 0.25, 0.25], ["In", "4a", 0, 0, 0], ["Ti", "4b", 0.5, 0.5, 0.5], ["O", "24e", 0.2617, 0, 0]], "relaxed_in": "r²SCAN", "starting_structure": "a calculated one from the Alexandria database"}, "values": {"curie_temperature_K": 134, "mean_field_temperature_K": 165, "curie_weiss_temperature_K": 165, "model_keeps_the_order": true, "magnon_bandwidth_meV": 737, "spin_wave_stiffness_meV_Å2": 1130, "exchange_stiffness_pJ_per_m": 3.2, "mean_spins_with_what_they_induce_μB": {"O": 0.17}, "chief_couplings": [{"pair": "O–O", "distance_Å": 2.78, "neighbours": 4, "J_meV": 4.88}, {"pair": "O–O", "distance_Å": 3.05, "neighbours": 4, "J_meV": 2.59}, {"pair": "O–O", "distance_Å": 3.93, "neighbours": 1, "J_meV": 1.86}, {"pair": "O–O", "distance_Å": 4.12, "neighbours": 4, "J_meV": 0.92}, {"pair": "O–O", "distance_Å": 4.31, "neighbours": 1, "J_meV": 2.01}, {"pair": "O–O", "distance_Å": 5.05, "neighbours": 16, "J_meV": -0.53}, {"pair": "O–O", "distance_Å": 5.82, "neighbours": 8, "J_meV": 1.28}, {"pair": "O–O", "distance_Å": 5.82, "neighbours": 4, "J_meV": 0.31}]}, "ground_state": {"method": "r²SCAN", "program": "dft", "energy_above_hull_meV_per_atom": 48, "magnetic_order": "ferromagnetic"}, "notes_on_the_results": {"notes": ["No d or f shell in it has a moment of over 0.25 μB, so the model takes the atoms with the largest moments for its spins. Such moments needn't act as rigid spins, so its temperatures may be far off.", "An oxide or a halide without a gap is often a false metal, whose couplings can be far from the real crystal's.", "In this calculation it is a metal.", "All of one atom's couplings add up to: O +42.7 meV. The model fades them out between 12 and 24 Å, and each sum is of the faded ones, though the chief couplings are given whole.", "In the model this order is stable against every small turn, so no spiral, canting or other order lies lower.", "Moments this small change their size as they turn, which the model leaves out, so the temperatures may be wrong by a factor of two or more.", "The magnons are from linear spin-wave theory without anisotropy. The higher magnons would be broadened by the electrons' spin flips. The model holds these small moments at a fixed size, so its magnons may be far off.", "The response is on a k-mesh of 729 points, with a smearing of 0.1 eV.", "A metal's distant couplings converge slowly. In our test on 142 metals of up to 16 atoms, by the force theorem, a k-mesh 1.5 times as fine, with the couplings faded out by 36 Å, changed the mean-field temperature by a median 1%. It changed those stiffnesses and magnon speeds that we would give as values by a median 3%, and one in ten by over 14%, and it reversed the order's stability against small turns in 9 of the metals.", "The remaining notes are on the crystal's structure and ground state.", "The crystal's carriers and moments are those of holes in its anions' p bands. A functional without exact exchange spreads such holes too far, and so can a hybrid on the same symmetric structure. A real crystal would probably trap them, on single anions or in bonds between two, and not be a magnetic metal."]}, "run_times": {"this_property": ["r²SCAN single point (10 atoms, 5×5×5 k-mesh, spin-polarised, light settings): 7 s on 4 vCPUs (AMD EPYC).", "r²SCAN single point with exchange couplings (10 atoms, 9×9×9 k-mesh, spin-polarised): 10 min on 4 vCPUs (Intel Xeon).", "UppASD, classical Heisenberg Monte Carlo temperature scan with the model's ground state and spin waves (6 spins and 7,434 couplings per cell, supercells of some thousands of spins): 5.9 min on 4 vCPUs (AMD EPYC).", "Together these used 65 vCPU-minutes."]}}